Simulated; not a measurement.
{"formula": "Mo5Rh6Pd", "space_group": "Immm", "property": "plasma frequency and Fermi velocity", "method": {"name": "r²SCAN", "program": "The DFT code and BoltzTraP2 26.3.1", "known_error": "In our tests on 28 metals, its plasma frequencies missed the measured ones by 13% in the median and were mostly too high, most of all in the magnets Fe and FeSn, at 1.7 and 2.6 times the measured."}, "notes": ["BoltzTraP2 interpolated the bands from 3789 irreducible k-points. The sums over the Fermi surface are at 300 K, without spin–orbit coupling. The plasma frequency is Drude's, unscreened. All electrons are taken to have one mean free path λ, which isn't calculated. Correlations that make electrons heavier are left out."], "structure": {"cell": {"a": 3.872, "b": 7.737, "c": 11.576}, "sites": [["Mo", "2a", 0, 0, 0], ["Mo", "4i", 0, 0, 0.3287], ["Mo", "4j", 0.5, 0, 0.1655], ["Rh", "4h", 0, 0.2539, 0.5], ["Rh", "8l", 0, 0.2491, 0.1679], ["Pd", "2d", 0.5, 0, 0.5]], "relaxed_in": "r²SCAN", "starting_structure": "a calculated one from the Alexandria database"}, "values": {"plasma_frequency_eV": 3.78, "rms_fermi_velocity_1e5_m_per_s": 3.58, "resistivity_times_mean_free_path_1e-16_ohm_m2": 13.9, "lowest_plasma_frequency_eV": 2.9, "highest_plasma_frequency_eV": 4.41, "resistivity_times_mean_free_path_along_best_axis_1e-16_ohm_m2": 10.4, "resistivity_times_mean_free_path_along_worst_axis_1e-16_ohm_m2": 21.2}, "ground_state": {"method": "r²SCAN", "program": "dft", "energy_above_hull_meV_per_atom": 48, "magnetic_order": "none"}, "notes_on_the_results": {"notes": ["The plasma frequency is 4.41 eV along a, 3.88 along c and 2.90 along b, with a root mean square of 3.78. On their own k-mesh, these sums have 0.61 states per eV and atom at the Fermi level.", "The resistivity times λ is 10.4 × 10⁻¹⁶ Ω m² along a, 13.9 along c and 21.2 along b, with a harmonic mean of 13.9."]}, "run_times": {"this_property": ["r²SCAN single point with band energies, 14 runs (12 atoms, 288 k-points): from 13 s (bands at 76 k-points) to 81 s (bands at 757 k-points) on 16 vCPUs, summing to 9.0 min.", "BoltzTraP2, band interpolation and Boltzmann transport, 4 runs (12 atoms, 10 bands): from 3 s (76 irreducible k-points) to 11 s (1,319 irreducible k-points) on 4 vCPUs (AMD EPYC), summing to 24 s.", "BoltzTraP2, band interpolation and Boltzmann transport (12 atoms, 10 bands, 3,789 irreducible k-points): 80 s on 32 vCPUs (AMD EPYC).", "Together these used 3.1 vCPU-hours."]}}